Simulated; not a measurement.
{"formula": "C20H30N4O10", "space_group": "P-1", "property": "spin–orbit splittings at the band edges", "method": {"name": "r²SCAN with spin–orbit coupling", "program": "dft", "known_error": "In our tests on 11 semiconductors with no atom heavier than tellurium, r²SCAN's split-off energies were typically 5% under the measured ones (in Carrier and Wei, arXiv:cond-mat/0403409), while its gaps are usually too narrow, and its spin splittings have had only one test against measurement (Sakano et al., arXiv:1205.3005)."}, "notes": ["The bands, and so the gap, were made self-consistent with spin–orbit coupling, with no atom moved.", "The crystal has an inversion, which with time reversal keeps every level twofold, so no band's spins are split.", "Coordinates of k are in the reciprocal axes of the conventional cell.", "The remaining notes are on the crystal's structure and ground state.", "In a crystal of molecules, the gap in r²SCAN+rVV10 was typically 35 to 45% narrower than by G₀W₀ in our tests."], "values": {"r²SCAN_gap_without_the_coupling_eV": 3.68, "r²SCAN_gap_with_the_coupling_eV": 3.68, "valence_top_at": "zone-boundary point k = (0.5, −0.5, 0)", "conduction_bottom_at": "zone-boundary point k = (0, 0, 0.5)", "valence_spin_splitting_meV": 0, "valence_spin_splitting_coefficient_α_eV_Å": 0, "conduction_spin_splitting_meV": 0, "conduction_spin_splitting_coefficient_α_eV_Å": 0}, "structure": {"cell": {"a": 7.376, "b": 8.708, "c": 9.416, "alpha": 97.28, "beta": 109.92, "gamma": 103.12}, "sites": [["C", "2i", 0.0078, 0.4954, 0.0819], ["C", "2i", 0.2272, 0.5425, 0.1926], ["C", "2i", 0.2459, 0.672, 0.4441], ["C", "2i", 0.2547, 0.3899, 0.398], ["C", "2i", 0.2568, 0.8034, 0.6914], ["C", "2i", 0.2684, 0.3865, 0.5535], ["C", "2i", 0.2714, 0.5224, 0.6431], ["C", "2i", 0.2814, 0.2352, 0.61], ["C", "2i", 0.4021, 0.1204, 0.0884], ["C", "2i", 0.4627, 0.9256, 0.7734], ["H", "2i", 0.0686, 0.6278, 0.9175], ["H", "2i", 0.0678, 0.4228, 0.8796], ["H", "2i", 0.0732, 0.897, 0.2827], ["H", "2i", 0.1075, 0.0774, 0.2741], ["H", "2i", 0.139, 0.0368, 0.9225], ["H", "2i", 0.1415, 0.1374, 0.5493], ["H", "2i", 0.153, 0.859, 0.6193], ["H", "2i", 0.1987, 0.761, 0.7758], ["H", "2i", 0.304, 0.6657, 0.1947], ["H", "2i", 0.3037, 0.4598, 0.1587], ["H", "2i", 0.2886, 0.5315, 0.763], ["H", "2i", 0.3114, 0.2548, 0.7335], ["H", "2i", 0.3997, 0.1917, 0.5886], ["H", "2i", 0.4442, 0.0416, 0.8158], ["H", "2i", 0.4603, 0.0518, 0.3059], ["O", "2i", 0.0019, 0.9753, 0.2494], ["O", "2i", 0.2253, 0.0102, 0.0204], ["O", "2i", 0.2374, 0.7972, 0.3984], ["O", "2i", 0.2536, 0.2747, 0.3058], ["O", "2i", 0.453, 0.2412, 0.0417], ["N", "2i", 0.2448, 0.5351, 0.3517], ["N", "2i", 0.258, 0.6603, 0.5911]], "relaxed_in": "r²SCAN+rVV10", "starting_structure": "a measured one from the Crystallography Open Database"}, "ground_state": {"method": "r²SCAN+rVV10", "program": "dft", "energy_above_hull_meV_per_atom": 131, "magnetic_order": "none"}, "notes_on_the_results": {"notes": ["Without the coupling, neither edge is a threefold level that lies clear of the other bands, so no split-off energy is given.", "The remaining notes are on the crystal's structure and ground state.", "Its volume ends 5% smaller than in the measured structure from which it began. The calculation leaves out thermal and zero-point expansion."]}, "run_times": {"this_property": ["r²SCAN single point, 2 runs (64 atoms): 11 s (18 k-points) and 26 s (80 k-points) on 16 vCPUs (Intel Xeon).", "r²SCAN single point with band energies, 2 runs (64 atoms, 18 k-points): 22 s (bands at 29 k-points) and 39 s (bands at 77 k-points) on 16 vCPUs (Intel Xeon).", "r²SCAN+SOC single point with band energies (64 atoms, 18 k-points, with a search for the band edges over many further k-points): 40 s on 16 vCPUs (Intel Xeon).", "Together these used 37 vCPU-minutes."]}}